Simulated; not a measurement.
{"formula": "Zr5Sb3Se", "space_group": "P6_3/mcm", "property": "Mössbauer parameters", "of": {"nucleus": "121Sb"}, "method": {"name": "r²SCAN", "program": "dft", "known_error": "In our tests its isomer shifts missed 16 measured ones by 0.5 mm/s on average, and its quadrupole couplings missed 83 measured ones of various elements, three of them Sb's, by 10% in the median."}, "notes": ["The parameters are for atoms at rest. Velocities are for the γ ray of 37.13 keV. The coupling is eQVzz, for the ground level's tabulated quadrupole moment Q of −543 mb (Stone, IAEA, INDC(NDS)-0833, 2021).", "The isomer shift is against InSb, from the density at the nucleus by a straight line that is fitted to the measured shifts of 16 sites. In our tests that line put InSb itself at +0.47 mm/s, and not at zero. How well it ranks similar crystals hasn't been tested.", "Spin–orbit coupling is left out, which can move the gradients at and beside Sb. In our tests it moved some heavy elements' by next to nothing, and Bi's in Bi₂Se₃ by over half."], "structure": {"cell": {"a": 8.568, "c": 6.099}, "sites": [["Zr", "4d", "1/3", "2/3", 0], ["Zr", "6g", 0.2636, 0, 0.25], ["Sb", "6g", 0.6056, 0, 0.25], ["Se", "2b", 0, 0, 0]], "relaxed_in": "r²SCAN", "starting_structure": "a calculated one from the Materials Project"}, "values": {"sites": {"Sb": {"isomer_shift_mm_per_s": 1.9, "quadrupole_coupling_mm_per_s": -5.47, "Vzz_1e21_V_per_m2": 12.5, "asymmetry": 0.19, "Vzz_axis": "along c"}}}, "ground_state": {"method": "r²SCAN", "program": "dft", "energy_above_hull_meV_per_atom": 33, "magnetic_order": "none"}, "notes_on_the_results": {"notes": ["By Löwdin's projections, Sb's valence shell holds 1.49 s and 3.69 p electrons, of which the p orbital along the axis of Vzz holds 1.19 electrons, and the two across it 1.25 each on average. These counts move charge from anions to cations, so they compare only between sites with like neighbours, and to about 0.03 electron. In our tests an imbalance of under 0.2 electron followed the gradient poorly. In a few test crystals an s electron was worth about −19 mm/s of shift, and a p electron +1."]}, "run_times": {"this_property": ["r²SCAN single point with electric field gradients (18 atoms, 704 k-points): 16 s on 16 vCPUs (AMD EPYC).", "r²SCAN single point with electric field gradients (18 atoms, 288 k-points): 31 s on 4 vCPUs (AMD EPYC).", "r²SCAN single point (18 atoms, 288 k-points): 35 s on 4 vCPUs (AMD EPYC).", "Together these used 8.7 vCPU-minutes."]}}